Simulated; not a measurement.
{"formula": "Ti2AlN", "space_group": "P6_3/mmc", "property": "the elastic constants, and the bulk, shear and Young's moduli, in a hybrid", "method": {"name": "small strains in a hybrid, starting from the crystal as relaxed in r²SCANh", "program": "dft", "run_in": "r²SCANh", "as_run": ["The DFT code strained the relaxed crystal in r²SCANh. Its stresses are corrected for a coarse k-mesh by runs of r²SCAN. r²SCAN has next to no gap there, so that correction is rough. With unscreened exchange a metal's shear constants may be further off."], "in_general": "The crystal is strained slightly along each independent direction, in the hybrid that relaxed it and its own magnetic order. Each cell's atoms are relaxed on a coarse k-mesh, and r²SCAN's change of stress on a fine one corrects for that, except in a magnetic or correlated insulator, or where a strain nearly closes r²SCAN's gap. The moduli are Hill's means at 0 K. The DFT code relaxes the crystal and each strained cell's atoms, and gives the stresses. Our own scripts combine them and fit the constants.", "caveats": ["Those differ slightly, which adds to the error of any difference between the runs, and can by itself fail a check."]}, "caution": "Some of these results are doubtful; see the notes after them.", "values": {"bulk_modulus_in_GPa": 176, "shear_modulus_in_GPa": 136, "Young's_modulus_in_GPa": 324}, "structure": {"cell": {"a": 2.964, "c": 13.598}, "sites": [["Ti", "4f", "1/3", "2/3", 0.5859], ["Al", "2c", "1/3", "2/3", 0.25], ["N", "2a", 0, 0, 0]], "relaxed_in": "r²SCANh", "starting_structure": "a calculated one from the Materials Project"}, "notes_on_the_results": {"notes": ["The DFT code strained the relaxed crystal in r²SCANh. Its stresses are corrected for a coarse k-mesh by runs of r²SCAN. r²SCAN has next to no gap there, so that correction is rough. With unscreened exchange a metal's shear constants may be further off.", "Elastic constants in GPa (atoms relaxed under strains of about 2%, x along a and y in the plane of a and b): C₁₁ = 359, C₁₂ = 76.4, C₁₃ = 97.0, C₃₃ = 322, C₄₄ = 142.", "A polycrystal, by Hill's mean: bulk modulus 176 GPa, shear modulus 136 GPa, Young's modulus 324 GPa, Poisson's ratio 0.19.", "With 300 k-points on the coarse mesh in place of 162, the bulk and shear moduli are 175 and 135 GPa, and single strains' stiffnesses move by up to 3%.", "Held at the hybrid's lattice and not its own, and with its atoms relaxed, r²SCAN gives a bulk modulus of 175 GPa and a shear modulus of 133 GPa."], "on_the_method": {"caveats": ["With 300 k-points on the coarse mesh in place of 162, the bulk and shear moduli are 175 and 135 GPa, and single strains' stiffnesses move by up to 3%."]}}, "run_times": {"this_calculation": ["r²SCAN relaxation in a fixed cell for the elastic constants, 5 runs (8 atoms, 2,645 k-points): from 9 s (3 steps) to 83 s (4 steps) on 16 vCPUs, summing to 2.6 min.", "r²SCANh relaxation in a fixed cell for the elastic constants, 4 runs (8 atoms, 162 k-points): from 59 s (3 steps) to 5.5 min (5 steps) on 16 vCPUs (AMD EPYC), summing to 11 min.", "r²SCAN single point for the elastic constants, 8 runs (8 atoms): from 10 s (162 k-points) to 22 s (300 k-points) on 4 vCPUs (Intel Xeon), summing to 2.0 min.", "r²SCAN single point for the elastic constants, 2 runs (8 atoms, 2,645 k-points): 25 to 27 s each on 4 vCPUs (Intel Xeon).", "r²SCAN single point for the elastic constants, 2 runs (8 atoms, 2,645 k-points): 12 to 18 s each on 16 vCPUs.", "r²SCANh single point for the elastic constants, 4 runs (8 atoms, 300 k-points): 24 to 97 s each on 16 vCPUs (AMD EPYC), summing to 4.0 min.", "Together these used 5.0 vCPU-hours."]}}